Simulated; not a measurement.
{"formula": "Sr2CdGe2OS6", "space_group": "P-42_1m", "property": "relaxed structure and ground state", "method": {"name": "AM05", "program": "VASP 6.6.1", "in_general": "The crystal is relaxed with density functional theory in VASP, a plane-wave PAW code, using AM05, a GGA functional, with spin. DFT starts from a learned potential's guess (PET-MAD or PET-OMat) where that lies near the starting structure, and from the starting structure too where the guess goes far. A few collinear magnetic orders are tried wherever a moment survives, and the relaxation keeps the starting symmetry unless such an order lowers it. All this is at 0 K, for perfectly ordered crystals, without zero-point energy, spin–orbit coupling, a Hubbard U or long-range dispersion forces. VASP gives the energies, forces and stresses, and our own optimiser moves the atoms and the cell, with the stress corrected for the finite cutoff."}, "structure": {"cell": {"a": 9.643, "c": 6.195}, "sites": [["Sr", "4e", 0.1554, 0.6554, 0.4891], ["Cd", "2a", 0, 0, 0], ["Ge", "4e", 0.3758, 0.8758, 0.0918], ["O", "2c", 0, 0.5, 0.788], ["S", "4e", 0.3667, 0.8667, 0.7443], ["S", "8f", 0.0631, 0.1842, 0.7344]], "relaxed_in": "AM05", "starting_structure": "a measured one from the Crystallography Open Database", "before_relaxation": {"space_group": "P-42_1m", "cell": {"a": 9.608, "c": 6.208}, "sites": [["Sr", "4e", 0.1563, 0.6563, 0.4885], ["Cd", "2a", 0, 0, 0], ["Ge", "4e", 0.3757, 0.8757, 0.0952], ["O", "2c", 0, 0.5, 0.7896], ["S", "4e", 0.3658, 0.8658, 0.75], ["S", "8f", 0.0624, 0.1842, 0.734]]}}, "values": {"volume_Å3_per_atom": 24.0, "density_g_per_cm3": 3.7, "band_gap_eV": 2.4, "least_direct_gap_eV": 2.46, "magnetic_order": "none"}, "measured": ["The calculation began from the structure of COD 7245028 (Tian et al., RSC Advances, 2022, doi:10.1039/D2RA02605H)."], "notes_on_the_results": {"notes": ["Relaxed Sr₂CdGe₂OS₆: space group P-42_1m, 24 atoms in the primitive cell, 24.00 Å³ per atom, 3.70 g/cm³", "Neighbours: Sr has 1 O at 2.81 Å and 7 S at 3.02 to 3.29 Å. Cd has 4 S at 2.50 Å [CdS₄ tetrahedron, angles 98 to 116°]. Ge has 1 O at 1.85 Å and 3 S (1 at 2.16 and 2 at 2.22 Å) [GeOS₃ tetrahedron, angles 100 to 117°]. O has 2 Ge at 1.85 Å (133° apart) and 2 Sr at 2.81 Å. S1 has 1 Ge at 2.16 Å and 3 Sr (2 at 3.14 and 1 at 3.29 Å). S2 has 1 Ge at 2.22 Å, 1 Cd at 2.50 Å (Ge–S–Cd 110°) and 2 Sr at 3.02 and 3.06 Å. The shortest Ge–Ge distance is 3.39 Å, Sr–Ge 3.75 Å and Cd–Ge 3.86 Å.", "Elemental O couldn't be calculated in AM05, so there is no formation energy.", "Elemental S couldn't be calculated in AM05, so there is no formation energy.", "Magnetism: no moments survive from a start with parallel spins.", "Band gap (AM05): 2.40 eV, indirect, from Z to Γ. The least direct gap is 2.46 eV, at Γ."]}, "run_times": {"this_calculation": ["The learned potential PET-MAD, first guess at the structure, which DFT may not use (24 atoms): 12 s on 4 vCPUs (AMD EPYC).", "VASP, AM05 single point, 2 runs (24 atoms): 83 s (8 k-points, spin-polarised, light settings) and 87 s (45 k-points) on 32 vCPUs (AMD EPYC).", "The learned potential PET-OMat, finite-difference Hessian to precondition DFT's relaxation (24 atoms): 10 s on 4 vCPUs (AMD EPYC).", "VASP, AM05 relaxation (24 atoms, 8 k-points, 3 steps): 2.3 min on 32 vCPUs (AMD EPYC).", "VASP, AM05 single point with band energies (24 atoms, 16 k-points, bands at 59 k-points): 7.0 min on 32 vCPUs (AMD EPYC).", "Together these used 6.5 vCPU-hours."]}}